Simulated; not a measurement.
{"formula": "Sr7Os4O19", "space_group": "C2/m", "property": "magnetic moments under pressure", "method": {"name": "r²SCAN, from cells of slightly less and more volume with the shape and atoms relaxed, at 0 K", "program": "dft", "known_error": "In our tests of r²SCAN on three strongly magnetic metals, the net moment's fall with pressure was within 12% of the measured one in two of them, but three times too small in YFe₂, and in 29 crystals whose d ln m/d ln V was 1 or more, another meta-GGA found no magnetic order in half, and typically differed by a factor of two in the rest."}, "notes": ["The values leave out spin–orbit coupling.", "The remaining notes are on the crystal's structure and ground state.", "Without a U, r²SCAN can turn an insulating oxide or halide with moments into a metal.", "The magnetic orders were compared without spin–orbit coupling, which is strong on Os, and can change which is lowest.", "r²SCAN can give a metal moments that are too large, or that the real one lacks, and can choose the wrong order."], "values": {"log_moment_slope_with_log_volume": 0.39, "hydrostatic_bulk_modulus_GPa": 113}, "structure": {"cell": {"a": 13.645, "b": 5.569, "c": 10.387, "beta": 98.66}, "sites": [["Sr", "2a", 0, 0, 0], ["Sr", "4i", 0.0832, 0, 0.6674], ["Sr", "4i", 0.2934, 0, 0.9113], ["Sr", "4i", 0.3606, 0, 0.5448], ["Os", "4i", 0.1695, 0, 0.2822], ["Os", "4i", 0.4654, 0, 0.1771], ["O", "2b", 0, 0.5, 0], ["O", "4i", 0.103, 0, 0.4316], ["O", "4i", 0.1981, 0, 0.1175], ["O", "4i", 0.4535, 0, 0.3552], ["O", "8j", 0.0709, 0.2541, 0.2158], ["O", "8j", 0.1263, 0.2542, 0.8753], ["O", "8j", 0.2428, 0.2614, 0.6518]], "relaxed_in": "r²SCAN", "starting_structure": "a calculated one from the Materials Cloud three-dimensional crystals database, as copied in the data set Massive Atomic Diversity"}, "ground_state": {"method": "r²SCAN", "program": "dft", "energy_above_hull_meV_per_atom": 0, "magnetic_order": "antiferromagnetic"}, "notes_on_the_results": {"notes": ["With 2% less and more volume (steps of 0.02 in ln V), and the shape and atoms relaxed, in the same magnetic order, the pressure changes by +2.40 and −2.14 GPa, which is a bulk modulus of 113 GPa. Each 1% of volume changes a by 0.39%, b by 0.31% and c by 0.30%, and the angles too.", "The integral of the spin density's size, which is 0.23 μB per atom, changes by −0.78% when squeezed and by +0.80% when stretched, so d ln m/d ln V is 0.39.", "The remaining notes are on the crystal's structure and ground state.", "Against the structure on which the magnetic orders were first compared, the lowest one's relaxation shifts atoms by up to 0.05 Å."]}, "run_times": {"this_property": ["r²SCAN relaxation in a fixed cell, 7 runs (60 atoms, 120 k-points, spin-polarised): from 3.7 min (3 steps) to 10 min (6 steps) on 16 vCPUs (AMD EPYC), summing to 50 min."]}}